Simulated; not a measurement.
{"step": "SiH2I2* → SiH2I* + I*", "covered_by": "Cl*, 10 in the cell, or 8.7 a nm²", "face": "NiSi₂(111)", "about": "Part of a network of reactions for the thermal atomic layer deposition of NiSi2 on itself. The slab was cut from the crystal at rev-vdW-DF2's lattice (a = 5.437 Å), and is 10.9 Å thick, with its lowest 50% of atoms held and Si outermost. In rev-vdW-DF2 it had the lowest surface energy of 18 endings of 9 low-index faces that aren't polar, each in its smallest cell, at chemical potentials midway between those of the film's equilibria with its two neighbouring solids. In rev-vdW-DF2's tests of this slab with Cl, CO and an adatom, a finer k-mesh than the energies' moved an energy of adsorption by up to 0.02 eV (2.5%), a wider cell (where the site was the same) by 0.009 eV (1.1%), and more held layers by 0.01 eV (1.2%), where the percentages are of those energies' mean size.", "method": "Plane-wave PAW DFT in our DFT code. rev-vdW-DF2 made the structures and vibrations, from starts that learned potentials proposed, and r²SCAN+rVV10, optB88-vdW and RPBE are single points on those structures. optB88-vdW is close kin to rev-vdW-DF2, so their agreement shows little. RPBE has no dispersion, so it binds large fragments too weakly, to the slab and to each other. A star marks what is adsorbed. Energies are electronic, with no zero-point energy unless they say so. PET-MAD ran with D3 dispersion. The slab is Ni36Si72, with its lowest 54 atoms held, in a cell of 1.15 nm² by 30 Å, with a dipole correction. Its k-mesh is 2×2 shifted for structures and 3×3 shifted for energies, which are extrapolated from a Gaussian smearing of 0.2 eV. Each energy had a search for lower electronic states. rev-vdW-DF2's also tested for a magnet, and the other methods have spin only where it found one. In a bond or a structure the slab's atoms are marked (s) and the layer's (l), and z is from the slab's highest atom under the layer alone. Atoms count as bonded within 1.22 times the sum of their covalent radii plus 0.1 Å, and hollows of different stacking aren't told apart. Wavenumbers are with the slab held still, so by the reduced mass the stretch of a bond to one of its atoms is too low, by up to about half where that atom is much the lighter. The layer is held still too, so the stretch of a heavy atom's bond to one of its light atoms can be several times too low. The layer's copies are spectators, and whatever the equation names is added to them. Every structure has that same count, which stay whole on the slab but are arranged anew, and its energy is taken against the layer alone, as its own search arranged it, which needn't be the lowest way. What is added can squeeze the spectators into the rest of a small cell, which can cost more than on a wide face at this coverage. Only a metal atom that is added, bare or in a complex, may bond to spectators, and not if one of its ligands is their like. Any other bond to one counts as another species, and so as another step. Whether such a layer would form, or last at a process's temperature, isn't tested here. Each reactant and product is at its lowest found, in a cell of its own with the whole layer. But SiH2I2* was sought by landing the free molecule, so a lower form may lie behind a barrier. A path may pass through such a form, and the values still count from the given one.", "the_layer_alone_in_rev-vdW-DF2": {"copies_by_their_bonds": {"Cl to 1 Si": 9, "Cl to 1 Ni and 1 Si": 1}, "it_rebuilds_the_face": "It moves atoms of the slab by up to about 1.0 Å."}, "search": "The learned potential PET-MAD began 36 scans and 80 guesses with the bonds half made, tried tops in 144 further arrangements of the spectators, and refined the lowest. DFT tried 2 of its lowest paths, and a lower one may exist. Moves between sites, of the spectators too, are taken to be faster than the step.", "known_errors": ["Against 15 barriers of small molecules on Ru, Rh, Ir and NiAl, derived from measurements (three are those of functionals that match molecular beams, one of them RPBE), the mean absolute error was 0.41 eV (46% of the mean size) in rev-vdW-DF2, 0.50 (55%) in r²SCAN+rVV10, 0.35 (39%) in optB88-vdW and 0.16 (18%) in RPBE. On average rev-vdW-DF2 put the 7 from the gas 0.56 eV (77%) too low, the 5 splittings on the surface 0.29 eV (31%) too low and the 3 recombinations 0.28 eV (22%) too high. In rev-vdW-DF2, 29 differences between them of over 0.2 eV (0.87 on average) were 58% off, and 86% had the right sign. So rev-vdW-DF2 missed our pass mark (0.2 eV and 25%, with differences under 50% off and 85% right in sign). RPBE met it. Trends between faces are barely tested. No measured case had a halogen, a precursor or a large ligand, or was on Mo or a silicide.", "That check is of clean faces. Among spectators only two values were checked, water's binding among O on Ru and CO's barrier to burning among O on Rh (with 0.44 of a layer, against the measured 0.5), and the mean absolute error was 0.18 eV (20% of the mean size) in rev-vdW-DF2, 0.33 (37%) in r²SCAN+rVV10, 0.18 (21%) in optB88-vdW and 0.27 (30%) in RPBE. These are too few for a pass.", "A lower arrangement may exist. A fragment that is no step's reactant has seldom had such a start.", "Of 161 random states and tops on covered faces, a search twice as long from another seed found one lower by over 0.1 eV for 29 (18%), by 1.12 eV at most, and only a higher one for 25. It found one for 1 of the 2 that had none.", "In 14 random cases with no spin in the narrower cells, VASP's r²SCAN+rVV10 gave the saddles' heights over their two ends within 0.008 eV of this program's on average (1.0% of their mean size), and 0.04 eV at worst."], "outcome": "The top is a saddle that was converged on DFT's forces, with a negative curvature along its mode. DFT relaxations from its two sides gave the structures before and after it. Those could stop at 0.05 eV/Å, so either may be a shelf and no true minimum.", "top_above_the_reactants_eV": {"covered": {"rev-vdW-DF2": 2.42, "r²SCAN+rVV10": 2.7, "optB88-vdW": 2.51, "RPBE": 3.94, "range": "1.52 eV, 53% of their mean size (0.28 eV without RPBE)"}, "clean": {"rev-vdW-DF2": 0.24, "r²SCAN+rVV10": 0.31, "optB88-vdW": 0.26, "RPBE": 0.41}}, "top_above_the_free_molecule_eV": {"covered": {"rev-vdW-DF2": 2.06, "r²SCAN+rVV10": 2.32, "optB88-vdW": 2.01, "RPBE": 4.14, "range": "2.13 eV, 81% of their mean size (0.31 eV without RPBE)", "signs": "agree"}, "clean": {"rev-vdW-DF2": -0.3, "r²SCAN+rVV10": -0.24, "optB88-vdW": -0.39, "RPBE": 0.67}}, "top_above_the_products_eV": {"covered": {"rev-vdW-DF2": 0.99, "r²SCAN+rVV10": 1.07, "optB88-vdW": 1.06, "RPBE": 0.97, "range": "0.10 eV, 10% of their mean size (0.08 eV without RPBE)"}, "clean": {"rev-vdW-DF2": 1.31, "r²SCAN+rVV10": 1.54, "optB88-vdW": 1.33, "RPBE": 1.4}}, "reaction_energy_eV": {"covered": {"rev-vdW-DF2": 1.44, "r²SCAN+rVV10": 1.64, "optB88-vdW": 1.46, "RPBE": 2.97, "range": "1.53 eV, 81% of their mean size (0.20 eV without RPBE)", "signs": "agree"}, "clean": {"rev-vdW-DF2": -1.08, "r²SCAN+rVV10": -1.23, "optB88-vdW": -1.07, "RPBE": -0.99}}, "rise_of_the_top_from_the_clean_face_eV": {"rev-vdW-DF2": 2.37, "r²SCAN+rVV10": 2.55, "optB88-vdW": 2.39, "RPBE": 3.47, "range": "1.10 eV, 41% of their mean size (0.18 eV without RPBE)", "signs": "agree"}, "rates": {"about": "By transition-state theory, at kT/h over the highest in free energy of the top and the two sides, with no tunnelling, diffusion or count of equivalent paths. Where two fragments meet, a constant is per site, and is to be multiplied by both coverages. The adsorbate's atoms vibrate harmonically on a rigid slab, with imaginary modes and those under 50 cm⁻¹ raised to that, which understates the entropy of what is loosely bound. They leave out the layer's own vibrations and the entropy of its arrangements.", "°C": [200, 300, 400], "forward": {"rev-vdW-DF2_zero_point_change_to_the_top_eV": -0.02, "rev-vdW-DF2_prefactor_over_the_top_at_300_°C_per_s": "3.9e+11", "log10_rate_constant_per_s": {"rev-vdW-DF2": [-14.0, -9.6, -6.4], "r²SCAN+rVV10": [-17.0, -12.0, -8.5], "optB88-vdW": [-15.0, -10.4, -7.1], "RPBE": [-30.2, -22.9, -17.8], "range": [16.2, 13.3, 11.4], "range_without_RPBE": [3.0, 2.4, 2.1]}}, "backward": {"rev-vdW-DF2_zero_point_change_to_the_top_eV": -0.02, "rev-vdW-DF2_prefactor_over_the_top_at_300_°C_per_s": "1.7e+12", "log10_rate_constant_per_s": {"rev-vdW-DF2": [1.9, 3.7, 5.0], "r²SCAN+rVV10": [1.1, 3.0, 4.4], "optB88-vdW": [1.1, 3.1, 4.5], "RPBE": [2.1, 3.9, 5.1], "range": [1.0, 0.9, 0.7], "range_without_RPBE": [0.8, 0.7, 0.6]}}, "from_the_gas": {"about": "Of an ideal gas that is trapped at every collision, and then either leaves or takes this step, on 15 sites a nm². It assumes a free way to where the path begins, which may be a ready hole in the layer, so the real chance may be orders of magnitude lower.", "collisions_per_site_and_s_at_10_Pa": [4800.0, 4400.0, 4000.0], "log10_chance_per_collision_if_the_way_in_is_free": {"rev-vdW-DF2": [-27.6, -23.6, -20.7], "r²SCAN+rVV10": [-30.3, -25.8, -22.6], "optB88-vdW": [-27.0, -23.1, -20.3], "RPBE": [-49.7, -41.8, -36.3], "range": [22.7, 18.7, 16.0], "range_without_RPBE": [3.3, 2.7, 2.3]}}}, "in_rev-vdW-DF2": {"apart": {"SiH2I2*": "it lies clear of the slab", "I*": "I to 1 Si", "SiH2I*": "Si to 1 Si"}, "along_the_path": {"before": {"eV_against_the_top_on_the_structures_mesh": -1.49, "parting_I1–Si2_Å": 2.45, "bonded": "it lies clear of the slab"}, "top": {"eV_against_the_top_on_the_structures_mesh": 0.0, "parting_I1–Si2_Å": 2.77, "bonded": "I to 1 Si; Si to 1 Si"}, "after": {"eV_against_the_top_on_the_structures_mesh": -0.17, "parting_I1–Si2_Å": 3.53, "bonded": "I to 1 Si; Si to 1 Si"}}, "at_the_top": {"bonds_to_the_slab_Å": {"I1–Si(s)": [2.63], "Si2–Si(s)": [2.6]}, "own_bonds_Å": {"I1–Si2": 2.77, "Si2–H3": 1.49, "Si2–H4": 1.49, "Si2–I5": 2.55}, "bader_charge_e": -0.04, "bader_charges_e": {"I1": -0.24, "Si2": 1.86, "H3": -0.6, "H4": -0.6, "I5": -0.46}, "work_function_eV": {"the_layer_alone": 5.73, "with_it": 5.62}, "wavenumbers_cm-1": "34i 32 36 72 85 118 145 189 271 402 672 751 781 2145 2197", "to_the_nearest_spectators_Å": ["H4–Cl(l) 2.46", "H4–Cl(l) 2.76", "H3–Cl(l) 3.07"], "structure_Å": "I1 0.00 0.00 2.37; Si2 2.66 0.71 2.06; H3 3.26 -0.62 2.35; H4 3.62 1.75 1.61; I5 2.43 1.79 4.35; Si(s) -0.87 0.08 -0.11; Si(s) 2.44 0.54 -0.53; Cl(l) 5.70 3.03 1.83; Cl(l) 3.08 4.30 0.70; Cl(l) 4.72 -3.10 1.28"}}, "notes": ["The two faces' tops are bound in unlike ways, so their difference includes a change of path.", "In RPBE the reactant lies above the free molecule at this structure, so barriers and rates from that state mean little there."], "doubts": ["Some of these results are doubtful; see the notes after them."], "notes_on_the_results": {"doubts": ["SiH2I2*, with the layer, moves an atom of the slab by about 1.03 Å, so it doesn't simply lie on the face as that was cut.", "I*, with the layer, moves an atom of the slab by about 1.06 Å, so it doesn't simply lie on the face as that was cut.", "SiH2I*, with the layer, moves an atom of the slab by about 1.2 Å, so it doesn't simply lie on the face as that was cut.", "In rev-vdW-DF2 1 of 3 starts of SiH2I* didn't stay as they were. The lowest of those moved an atom of the surface by 1.8 Å, 0.06 eV below the given state, which may be short-lived.", "The top, with the layer, moves an atom of the slab by about 1.06 Å, so it doesn't simply lie on the face as that was cut."]}, "run_times": ["a search for a fragment's layers with the learned potential PET-MAD (126 atoms): 3,204 s on 16 vCPUs (AMD EPYC).", "anneals by molecular dynamics, and relaxations with a learned potential, and not DFT (118 atoms): 46 s on one shared H100.", "relaxations with a learned potential, and not DFT (118 atoms): 1 s on one shared H100.", "rev-vdW-DF2 relaxation of a slab in our DFT code, 3 runs (118 atoms): 81 to 219 s each on 16 vCPUs (AMD EPYC, Intel Xeon).", "rev-vdW-DF2 single point on a slab in our DFT code, with a search for lower electronic states, 4 runs (118 to 123 atoms): 28 to 519 s each on 16 vCPUs (AMD EPYC).", "a search for a fragment's poses with the learned potential PET-MAD (113 atoms): 579 s on 16 vCPUs (AMD EPYC).", "a search for a step's saddles with the learned potential PET-MAD, 2 runs (113 to 123 atoms): 2,275 to 4,470 s each on 16 vCPUs (AMD EPYC, Intel Xeon).", "a search for a fragment's poses among spectators with the learned potential PET-MAD (123 atoms): 709 s on 16 vCPUs (AMD EPYC).", "rev-vdW-DF2 search for a saddle and its ends in our DFT code, with the learned potential PET-MAD choosing the steps (123 atoms): 886 s on 16 vCPUs (AMD EPYC).", "r²SCAN+rVV10 single point on a slab in our DFT code, with a search for lower electronic states, 2 runs (118 to 123 atoms): 213 to 356 s each on 16 vCPUs (AMD EPYC, Intel Xeon).", "optB88-vdW single point on a slab in our DFT code, with a search for lower electronic states, 2 runs (118 to 123 atoms): 72 to 100 s each on 16 vCPUs (AMD EPYC, Intel Xeon).", "RPBE single point on a slab in our DFT code, with a search for lower electronic states, 2 runs (118 to 123 atoms): 67 to 73 s each on 16 vCPUs (AMD EPYC, Intel Xeon).", "rev-vdW-DF2 force constants of an adsorbate by finite differences in our DFT code (123 atoms): 963 s on 16 vCPUs (Intel Xeon)."]}